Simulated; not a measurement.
{"step": "HCHO* → HCO* + H*", "covered_by": "CO*, 10 in the cell, or 9.9 a nm²", "face": "Rh(111)", "about": "Part of a network of reactions for the thermal atomic layer deposition of Rh on itself. The slab was cut from the crystal at rev-vdW-DF2's lattice (a = 3.811 Å), and is 6.6 Å thick, with its lowest 50% of atoms held. In rev-vdW-DF2's tests of this slab with Cl, CO and an adatom, a finer k-mesh than the energies' moved an energy of adsorption by up to 0.01 eV (0.6%), a wider cell (where the site was the same) by 0.04 eV (2.1%), and more held layers by 0.06 eV (3.0%), where the percentages are of those energies' mean size. The clean slab has no moment in rev-vdW-DF2, but r²SCAN+rVV10 has a magnetic state that is 3 meV an atom lower, which isn't used.", "method": "Plane-wave PAW DFT in our DFT code. rev-vdW-DF2 made the structures and vibrations, from starts that learned potentials proposed, and r²SCAN+rVV10, optB88-vdW and RPBE are single points on those structures. optB88-vdW is close kin to rev-vdW-DF2, so their agreement shows little. RPBE has no dispersion, so it binds large fragments too weakly, to the slab and to each other. A star marks what is adsorbed. Energies are electronic, with no zero-point energy unless they say so. PET-MAD ran with D3 dispersion. The slab is Rh64, with its lowest 32 atoms held, in a cell of 1.01 nm² by 22.5 Å, with a dipole correction. Its k-mesh is 2×2 shifted for structures and 3×3 shifted for energies, which are extrapolated from a Gaussian smearing of 0.2 eV. Each energy had a search for lower electronic states. rev-vdW-DF2's also tested for a magnet, and the other methods have spin only where it found one. In a bond or a structure the slab's atoms are marked (s) and the layer's (l), and z is from the slab's highest atom under the layer alone. Atoms count as bonded within 1.22 times the sum of their covalent radii plus 0.1 Å, and hollows of different stacking aren't told apart. Wavenumbers are with the slab held still, so by the reduced mass the stretch of a bond to one of its atoms is too low, by up to about half where that atom is much the lighter. The layer is held still too, so the stretch of a heavy atom's bond to one of its light atoms can be several times too low. The layer's copies are spectators, and whatever the equation names is added to them. Every structure has that same count, which stay whole on the slab but are arranged anew, and its energy is taken against the layer alone, as its own search arranged it, which needn't be the lowest way. What is added can squeeze the spectators into the rest of a small cell, which can cost more than on a wide face at this coverage. Only a metal atom that is added, bare or in a complex, may bond to spectators, and not if one of its ligands is their like. Any other bond to one counts as another species, and so as another step. Whether such a layer would form, or last at a process's temperature, isn't tested here. Each reactant and product is at its lowest found, in a cell of its own with the whole layer.", "the_layer_alone_in_rev-vdW-DF2": {"copies_by_their_bonds": {"C to 3 Rh": 6, "C to 2 Rh": 2, "C to 1 Rh": 2}}, "search": "The learned potential PET-MAD began 18 scans and 40 guesses with the bonds half made, tried tops in 64 further arrangements of the spectators, and refined the lowest. DFT tried 3 of its lowest paths, and a lower one may exist. Moves between sites, of the spectators too, are taken to be faster than the step.", "known_errors": ["Against 15 barriers of small molecules on Ru, Rh, Ir and NiAl, derived from measurements (three are those of functionals that match molecular beams, one of them RPBE), the mean absolute error was 0.41 eV (46% of the mean size) in rev-vdW-DF2, 0.50 (55%) in r²SCAN+rVV10, 0.35 (39%) in optB88-vdW and 0.16 (18%) in RPBE. On average rev-vdW-DF2 put the 7 from the gas 0.56 eV (77%) too low, the 5 splittings on the surface 0.29 eV (31%) too low and the 3 recombinations 0.28 eV (22%) too high. In rev-vdW-DF2, 29 differences between them of over 0.2 eV (0.87 on average) were 58% off, and 86% had the right sign. So rev-vdW-DF2 missed our pass mark (0.2 eV and 25%, with differences under 50% off and 85% right in sign). RPBE met it. Trends between faces are barely tested. No measured case had a halogen, a precursor or a large ligand, or was on Mo or a silicide.", "That check is of clean faces. Among spectators only two values were checked, water's binding among O on Ru and CO's barrier to burning among O on Rh (with 0.44 of a layer, against the measured 0.5), and the mean absolute error was 0.18 eV (20% of the mean size) in rev-vdW-DF2, 0.33 (37%) in r²SCAN+rVV10, 0.18 (21%) in optB88-vdW and 0.27 (30%) in RPBE. These are too few for a pass.", "A lower arrangement may exist. A fragment that is no step's reactant has seldom had such a start.", "Of 161 random states and tops on covered faces, a search twice as long from another seed found one lower by over 0.1 eV for 29 (18%), by 1.12 eV at most, and only a higher one for 25. It found one for 1 of the 2 that had none.", "In 14 random cases with no spin in the narrower cells, VASP's r²SCAN+rVV10 gave the saddles' heights over their two ends within 0.008 eV of this program's on average (1.0% of their mean size), and 0.04 eV at worst."], "outcome": "The top is a saddle that was converged on DFT's forces, with a negative curvature along its mode. DFT relaxations from its two sides gave the structures before and after it. Those could stop at 0.05 eV/Å, so either may be a shelf and no true minimum.", "top_above_the_reactants_eV": {"covered": {"rev-vdW-DF2": 0.55, "r²SCAN+rVV10": 0.48, "optB88-vdW": 0.69, "RPBE": 0.75, "range": "0.27 eV, 44% of their mean size (0.21 eV without RPBE)"}, "clean": {"rev-vdW-DF2": 0.13, "r²SCAN+rVV10": 0.11, "optB88-vdW": 0.22, "RPBE": 0.14}}, "top_above_the_free_molecule_eV": {"covered": {"rev-vdW-DF2": -0.23, "r²SCAN+rVV10": -0.56, "optB88-vdW": -0.17, "RPBE": 1.01, "range": "1.57 eV, 319% of their mean size (0.39 eV without RPBE)", "signs": "differ, but only by RPBE's"}, "clean": {"rev-vdW-DF2": -1.0, "r²SCAN+rVV10": -1.29, "optB88-vdW": -0.9, "RPBE": -0.21}}, "top_above_the_products_eV": {"covered": {"rev-vdW-DF2": 0.78, "r²SCAN+rVV10": 0.85, "optB88-vdW": 0.84, "RPBE": 0.83, "range": "0.07 eV, 8% of their mean size (0.07 eV without RPBE)"}, "clean": {"rev-vdW-DF2": 0.65, "r²SCAN+rVV10": 0.68, "optB88-vdW": 0.64, "RPBE": 0.63}}, "reaction_energy_eV": {"covered": {"rev-vdW-DF2": -0.23, "r²SCAN+rVV10": -0.37, "optB88-vdW": -0.15, "RPBE": -0.08, "range": "0.29 eV, 140% of their mean size (0.22 eV without RPBE)", "signs": "agree"}, "clean": {"rev-vdW-DF2": -0.52, "r²SCAN+rVV10": -0.57, "optB88-vdW": -0.43, "RPBE": -0.49}}, "rise_of_the_top_from_the_clean_face_eV": {"rev-vdW-DF2": 0.77, "r²SCAN+rVV10": 0.73, "optB88-vdW": 0.73, "RPBE": 1.21, "range": "0.48 eV, 56% of their mean size (0.04 eV without RPBE)", "signs": "agree"}, "rates": {"about": "By transition-state theory, at kT/h over the highest in free energy of the top and the two sides, with no tunnelling, diffusion or count of equivalent paths. Where two fragments meet, a constant is per site, and is to be multiplied by both coverages. The adsorbate's atoms vibrate harmonically on a rigid slab, with imaginary modes and those under 50 cm⁻¹ raised to that, which understates the entropy of what is loosely bound. They leave out the layer's own vibrations and the entropy of its arrangements.", "°C": [200, 300, 400], "forward": {"rev-vdW-DF2_zero_point_change_to_the_top_eV": -0.13, "rev-vdW-DF2_prefactor_over_the_top_at_300_°C_per_s": "1.3e+12", "log10_rate_constant_per_s": {"rev-vdW-DF2": [7.7, 8.5, 9.0], "r²SCAN+rVV10": [8.4, 9.0, 9.5], "optB88-vdW": [6.1, 7.2, 7.9], "RPBE": [5.6, 6.7, 7.5], "range": [2.8, 2.3, 2.0], "range_without_RPBE": [2.3, 1.8, 1.6]}}, "backward": {"rev-vdW-DF2_zero_point_change_to_the_top_eV": 0.01, "rev-vdW-DF2_prefactor_over_the_top_at_300_°C_per_s": "1.0e+13", "log10_rate_constant_per_s": {"rev-vdW-DF2": [4.6, 6.1, 7.2], "r²SCAN+rVV10": [3.8, 5.5, 6.6], "optB88-vdW": [3.9, 5.6, 6.7], "RPBE": [4.1, 5.7, 6.8], "range": [0.8, 0.6, 0.6], "range_without_RPBE": [0.8, 0.6, 0.6]}}, "from_the_gas": {"about": "Of an ideal gas that is trapped at every collision, and then either leaves or takes this step, on 15 sites a nm². It assumes a free way to where the path begins, which may be a ready hole in the layer, so the real chance may be orders of magnitude lower.", "collisions_per_site_and_s_at_10_Pa": [15000.0, 13000.0, 12000.0], "log10_chance_per_collision_if_the_way_in_is_free": {"rev-vdW-DF2": [-1.6, -2.0, -2.3], "r²SCAN+rVV10": [0.0, -0.1, -0.2], "optB88-vdW": [-2.3, -2.6, -2.8], "RPBE": [-14.8, -12.9, -11.5], "range": [14.8, 12.8, 11.3], "range_without_RPBE": [2.3, 2.5, 2.6]}}}, "in_rev-vdW-DF2": {"apart": {"HCHO*": "O to 1 Rh", "HCO*": "C to 3 Rh; O to 1 Rh", "H*": "H to 3 Rh"}, "along_the_path": {"before": {"eV_against_the_top_on_the_structures_mesh": -0.06, "parting_C1–H3_Å": 1.21, "bonded": "C to 2 Rh; H to 1 Rh; O to 1 Rh"}, "top": {"eV_against_the_top_on_the_structures_mesh": 0.0, "parting_C1–H3_Å": 1.51, "bonded": "C to 2 Rh; H to 1 Rh; O to 1 Rh"}, "after": {"eV_against_the_top_on_the_structures_mesh": -0.53, "parting_C1–H3_Å": 2.5, "bonded": "C to 3 Rh; H to 3 Rh; O to 1 Rh"}}, "at_the_top": {"bonds_to_the_slab_Å": {"C1–Rh(s)": [2.07, 2.33], "H3–Rh(s)": [1.61], "O4–Rh(s)": [2.08]}, "own_bonds_Å": {"C1–H2": 1.11, "C1–O4": 1.28}, "bader_charge_e": -0.21, "bader_charges_e": {"C1": 0.61, "H2": 0.13, "H3": 0.02, "O4": -0.97}, "work_function_eV": {"the_layer_alone": 7.07, "with_it": 6.79}, "wavenumbers_cm-1": "536i 205 232 331 392 522 689 937 1186 1284 1893 2889", "to_the_nearest_spectators_Å": ["H3–C(l) 2.33", "H3–C(l) 2.56", "C1–C(l) 2.68"], "structure_Å": "C1 0.00 0.00 1.64; H2 0.23 -0.58 2.55; H3 -1.20 -0.90 1.46; O4 -0.18 1.26 1.80; Rh(s) 1.16 -0.47 -0.02; Rh(s) -1.48 -0.52 -0.07; Rh(s) -0.18 1.82 -0.19; C(l) -3.11 0.44 1.36; C(l) -2.86 -2.81 1.78; C(l) 2.65 0.32 1.34"}}, "notes": ["In RPBE the reactant lies above the free molecule at this structure, so barriers and rates from that state mean little there."], "doubts": ["The barrier to getting through the layer from the gas has no estimate here, and may be what limits this step.", "Some of these results are doubtful; see the notes after them."], "notes_on_the_results": {"doubts": ["In rev-vdW-DF2 1 of 3 starts of HCO* on the clean face didn't stay as they were. The lowest of those became CO* + H*, 1.05 eV below the given state, which may be short-lived."]}, "run_times": ["a search for a fragment's layers with the learned potential PET-MAD (104 atoms): 1,546 s on 16 vCPUs (AMD EPYC).", "anneals by molecular dynamics, and relaxations with a learned potential, and not DFT (84 atoms): 80 s on one shared H100.", "relaxations with a learned potential, and not DFT (84 atoms): 2 s on one shared H100.", "rev-vdW-DF2 relaxation of a slab in our DFT code, 4 runs (84 atoms): 51 to 101 s each on 16 vCPUs (AMD EPYC).", "rev-vdW-DF2 single point on a slab in our DFT code, with a search for lower electronic states, 4 runs (84 to 88 atoms): 41 to 250 s each on 16 vCPUs (AMD EPYC, Intel Xeon).", "a search for a fragment's poses with the learned potential PET-MAD (68 atoms): 93 s on 16 vCPUs (AMD EPYC).", "a search for a step's saddles with the learned potential PET-MAD, 2 runs (68 to 88 atoms): 809 to 1,067 s each on 16 vCPUs (AMD EPYC).", "a search for a fragment's poses among spectators with the learned potential PET-MAD (88 atoms): 291 s on 16 vCPUs (AMD EPYC).", "rev-vdW-DF2 search for a saddle and its ends in our DFT code, with the learned potential PET-MAD choosing the steps (88 atoms): 1,974 s on 16 vCPUs (Intel Xeon).", "r²SCAN+rVV10 single point on a slab in our DFT code, with a search for lower electronic states, 2 runs (84 to 88 atoms): 127 to 394 s each on 16 vCPUs (AMD EPYC, Intel Xeon).", "optB88-vdW single point on a slab in our DFT code, with a search for lower electronic states, 2 runs (84 to 88 atoms): 64 to 116 s each on 16 vCPUs (AMD EPYC, Intel Xeon).", "RPBE single point on a slab in our DFT code, with a search for lower electronic states, 2 runs (84 to 88 atoms): 41 to 76 s each on 16 vCPUs (AMD EPYC, Intel Xeon).", "rev-vdW-DF2 force constants of an adsorbate by finite differences in our DFT code (88 atoms): 429 s on 16 vCPUs (AMD EPYC)."]}